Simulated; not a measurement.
{"formula": "KNi2O4", "space_group": "P-1", "property": "band gap", "method": {"name": "HSE06, without phonons or spin–orbit coupling", "program": "dft", "known_error": "In our tests on 44 magnetic insulators of 3d metals, HSE06 missed the measured gap, mostly an edge of absorption, by 0.7 eV on average, and was usually too wide."}, "notes": ["Whether the gap is direct is judged in the zone of the magnetic cell, which is twice as large as the crystal's primitive cell and folds its bands.", "The remaining notes are on the crystal's structure and ground state.", "r²SCAN+U can choose the wrong magnetic order, or give one to a crystal that really has none."], "caution": "The crystal's structure or ground state is in some doubt; see the notes after the results.", "structure": {"cell": {"a": 2.884, "b": 4.894, "c": 6.465, "alpha": 105.75, "beta": 91.29, "gamma": 92.19}, "sites": [["K", "1a", 0, 0, 0], ["Ni", "1f", 0.5, 0, 0.5], ["Ni", "1g", 0, 0.5, 0.5], ["O", "2i", 0.0211, 0.2105, 0.6549], ["O", "2i", 0.4763, 0.7335, 0.6582]], "relaxed_in": "r²SCAN+U (U = 2.4 eV on Ni)", "starting_structure": "a guess, made by putting other elements into another crystal's structure, and relaxing or resizing it with learned potentials"}, "values": {"band_gap_eV": 2.1, "gap_type": "indirect", "least_direct_gap_eV": 2.27, "sizes_of_the_largest_moments_within_atomic_spheres_μB": {"Ni": 0.86, "O": 0.12}}, "ground_state": {"method": "r²SCAN+U", "program": "dft", "energy_above_hull_meV_per_atom": 45, "band_gap_eV": 0.78, "magnetic_order": "antiferromagnetic"}, "notes_on_the_results": {"notes": ["The remaining notes are on the crystal's structure and ground state.", "The crystal lies 45 meV per atom above another structure of this formula, one from our own calculations in space group P2_1/m.", "In rougher runs, whose k-points may differ, another magnetic order lies only 1.5 meV per magnetic atom above the one that is given, and has a gap in r²SCAN+U that is about 0.3 eV narrower."]}, "run_times": {"this_property": ["HSE06 single point with band energies (14 atoms, 45 k-points, bands at 10 k-points, spin-polarised): 79 s on 16 vCPUs (Intel Xeon)."]}}